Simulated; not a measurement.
{"formula": "CrTaO4", "space_group": "I4_1md", "property": "band gap", "method": {"name": "HSE06, without phonons or spin–orbit coupling, but for the values that name the coupling", "program": "dft", "known_error": "In our tests on 44 magnetic insulators of 3d metals, HSE06 missed the measured gap, mostly an edge of absorption, by 0.7 eV on average, and was usually too wide."}, "notes": ["Whether the gap is direct is judged in the zone of the magnetic cell, which is twice as large as the crystal's primitive cell and folds its bands.", "Excitations within a partly filled d shell can absorb light far below this gap.", "That is with the moments along c, and is only an estimate, since a magnet's band edges may be other states in the two methods.", "The remaining notes are on the crystal's structure and ground state.", "r²SCAN+U can choose the wrong magnetic order, or give one to a crystal that really has none."], "caution": "The crystal's structure or ground state is in some doubt; see the notes after the results.", "values": {"band_gap_eV": 4.03, "gap_type": "indirect", "least_direct_gap_eV": 4.06, "band_gap_with_spin_orbit_eV": 4.02, "sizes_of_the_largest_moments_within_atomic_spheres_μB": {"Cr": 2.46}}, "measured": ["Measured on CrTaO4 (alloy, P42/mnm): band gap 2.82 eV (UV-vis diffuse reflectance)."], "structure": {"cell": {"a": 6.583, "c": 6.034}, "sites": [["Cr", "4a", 0, 0, 0], ["Ta", "4a", 0, 0, 0.4897], ["O", "8b", 0, 0.1958, 0.7503], ["O", "8b", 0, 0.1982, 0.2559]], "relaxed_in": "r²SCAN+U (U = 1 eV on Cr)", "starting_structure": "a calculated one from the Materials Project"}, "ground_state": {"method": "r²SCAN+U", "program": "dft", "energy_above_hull_meV_per_atom": 0, "band_gap_eV": 2.64, "band_gap_with_spin_orbit_eV": 2.63, "magnetic_order": "antiferromagnetic"}, "notes_on_the_results": {"notes": ["The gap with spin–orbit coupling is HSE06's, less the 0.01 eV that the coupling takes from the gap in r²SCAN+U on this structure.", "The remaining notes are on the crystal's structure and ground state.", "Only estimates put some other structures of this formula higher, so one may still be lower. They rest partly on a stored DFT result in the DFT code's r²SCAN+U+rVV10, shifted by a fit to the scale of the DFT code's r²SCAN+U, and partly on a structure that a learned potential relaxed, and DFT didn't."]}, "run_times": {"this_property": ["HSE06 single point with band energies (24 atoms, 30 k-points, bands at 8 k-points, spin-polarised): 67 s on 16 vCPUs (AMD EPYC)."]}}